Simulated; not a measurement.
{"formula": "Pt2PdIn", "space_group": "P4/mmm", "property": "electric field gradients and quadrupole couplings", "method": {"name": "r²SCAN", "program": "our DFT code", "known_error": "These runs use's own PAW data, which differ from the ground state's."}, "notes": ["The gradients are for atoms at rest. Vzz is the tensor's principal value of largest size. A coupling is the size of eQVzz/h, for the isotope's tabulated quadrupole moment Q (Stone, IAEA, INDC(NDS)-0833, 2021).", "Spin–orbit coupling is left out, which can move the gradients at and beside Pt and In. In our tests it moved some heavy elements' by next to nothing, and Bi's in Bi₂Se₃ by over half.", "We haven't compared a gradient at Pt with measurement, so the known error doesn't cover it."], "caution": "Some of these results are doubtful; see the notes after them.", "values": {"sites": {"Pt": {"Vzz_1e21_V_per_m2": -9.97, "asymmetry": 0.06, "Vzz_axis": "at right angles to c"}, "Pd": {"Vzz_1e21_V_per_m2": -4.09, "asymmetry": 0.0, "isotope": "105Pd", "quadrupole_coupling_size_MHz": 65.3, "highest_NQR_line_MHz": 19.6}, "In": {"Vzz_1e21_V_per_m2": -1.43, "asymmetry": 0.0, "isotope": "115In", "quadrupole_coupling_size_MHz": 26.8, "highest_NQR_line_MHz": 4.46}}}, "structure": {"cell": {"a": 3.988, "c": 4.052}, "sites": [["Pt", "2e", 0, 0.5, 0.5], ["Pd", "1a", 0, 0, 0], ["In", "1c", 0.5, 0.5, 0]], "relaxed_in": "r²SCAN", "starting_structure": "a calculated one from the Alexandria database"}, "ground_state": {"method": "r²SCAN", "program": "our DFT code", "energy_above_hull_meV_per_atom": 5, "magnetic_order": "none"}, "notes_on_the_results": {"notes": ["Among the atoms of Pt, Vzz lies along 2 different directions.", "By Löwdin's projections in our DFT code, Pt's d orbitals hold 9.06 electrons, and dxy + dx²−y² − (dxz + dyz)/2 − dz² is +0.03, with z along the axis of Vzz. These counts move charge from anions to cations, so they compare only between sites with like neighbours, and to about 0.03 electron. A positive imbalance makes Vzz more positive, but uneven p orbitals, which aren't counted, often outweigh it.", "The gradient at Pt and Pd is what is left of large parts that cancel. In our repeats of gradients over 0.3 × 10²¹ V/m² that passed our other checks, our DFT code's and VASP's sizes differed by over a quarter at 3 of 36 sites of Pd.", "At Pd and In, a coarser mesh of k-points may change the gradient by up to a quarter, or by 0.04 × 10²¹ V/m² where it is small."]}, "run_times": {"this_property": ["Our DFT code, r²SCAN single point with electric field gradients (4 atoms, 14,896 k-points): 69 s on 4 vCPUs (Intel Xeon).", "Our DFT code, r²SCAN single point with electric field gradients on a coarser k-mesh as a check (4 atoms, 6,144 k-points): 48 s on 4 vCPUs (Intel Xeon).", "Our DFT code, r²SCAN single point (4 atoms, 3,168 k-points): 21 s on 4 vCPUs (AMD EPYC).", "Together these used 9.2 vCPU-minutes."]}}